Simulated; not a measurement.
{"formula": "CuV6O15", "space_group": "P1", "property": "relaxed structure and formation energy", "method": {"name": "r²SCAN+U (U = 1 eV on V)", "program": "dft", "known_error": "On oxides and halides with a U in our tests, it missed measured formation enthalpies by 0.03 eV per atom and volumes by 1% on average. Its competing phases and elements may have used one too. Put on one zero, their energies agreed within 0.13 meV per atom in nine of ten, but about one magnetic run in fifty ended in another state."}, "notes": ["The hull is built from a list of measured and predicted phases of these elements, in the same method. Most of those were relaxed by a learned potential and then loosely by DFT, which in a few left the potential's cell as it was.", "The energies of the metals with a U, and of O₂, F₂ and Cl₂, each have a shift that is fitted to measured formation enthalpies.", "A label such as Cu1 counts that element's sites, in the structure's order.", "The formation energy is relative to fcc Cu, V's fitted energy and O₂'s fitted energy.", "r²SCAN binds monovalent Cu in oxides too weakly against divalent Cu and the metal, by about 0.1 eV for each Cu atom in our test against measurement. So it makes Cu₂O unstable against CuO and Cu, though the real one is stable.", "In our tests on six oxides and oxyhalides of Ti or V with one d electron, the gap in r²SCAN with a U was 0.1 to 0.7 eV too narrow in three, but about 0.8 too wide in the three whose measured gaps are only 0.1 to 0.2 eV.", "r²SCAN+U can choose the wrong magnetic order, or give one to a crystal that really has none.", "A U can give moments to a compound with one d electron that really has none, as it does the metal SrVO₃, and VO₂, whose ions really pair."], "caution": "Some of these results are doubtful; see the notes after them.", "structure": {"cell": {"a": 7.199, "b": 7.858, "c": 10.101, "alpha": 106.66, "beta": 90.17, "gamma": 103.11}, "sites": [["Cu", "1a", 0.0036, -0.0113, 0.0072], ["Cu", "1a", 0.4682, 0.1244, 0.7134], ["V", "1a", 0.1053, 0.4148, 0.2491], ["V", "1a", 0.1327, 0.4994, 0.9384], ["V", "1a", 0.2192, 0.8644, 0.2363], ["V", "1a", 0.3355, 0.3198, 0.4763], ["V", "1a", 0.414, 0.6646, 0.7562], ["V", "1a", 0.4407, 0.7455, 0.4403], ["V", "1a", 0.6031, 0.4037, 0.2443], ["V", "1a", 0.6277, 0.5116, 0.9421], ["V", "1a", 0.7201, 0.8578, 0.2346], ["V", "1a", 0.8309, 0.3109, 0.4659], ["V", "1a", 0.9146, 0.6457, 0.7519], ["V", "1a", 0.9428, 0.7552, 0.4477], ["O", "1a", -0.0023, 0.949, 0.5572], ["O", "1a", 0.0622, 0.2145, 0.1386], ["O", "1a", 0.0843, 0.3464, 0.4267], ["O", "1a", 0.095, 0.2857, 0.8849], ["O", "1a", 0.1417, 0.5518, 0.1242], ["O", "1a", 0.1473, 0.5817, 0.7691], ["O", "1a", 0.1725, 0.7008, 0.3913], ["O", "1a", 0.1969, 0.8777, 0.0788], ["O", "1a", 0.2738, 0.0808, 0.3433], ["O", "1a", 0.3441, 0.2766, 0.6238], ["O", "1a", 0.3677, 0.456, 0.3007], ["O", "1a", 0.3976, 0.5835, 0.9271], ["O", "1a", 0.4036, 0.5996, 0.5714], ["O", "1a", 0.4534, 0.8814, 0.8021], ["O", "1a", 0.4578, 0.81, 0.2622], ["O", "1a", 0.4842, 0.9455, 0.5533], ["O", "1a", 0.5465, 0.2088, 0.1373], ["O", "1a", 0.5568, 0.2922, 0.8818], ["O", "1a", 0.5961, 0.3451, 0.4219], ["O", "1a", 0.6402, 0.5534, 0.1257], ["O", "1a", 0.6522, 0.6006, 0.7765], ["O", "1a", 0.6879, 0.709, 0.3958], ["O", "1a", 0.75, 0.8732, 0.0774], ["O", "1a", 0.7735, 0.0784, 0.3439], ["O", "1a", 0.8141, 0.2856, 0.6165], ["O", "1a", 0.8636, 0.4439, 0.2888], ["O", "1a", 0.8917, 0.5533, 0.9169], ["O", "1a", 0.9028, 0.6007, 0.5674], ["O", "1a", 0.9563, 0.8126, 0.2704], ["O", "1a", 0.9769, 0.865, 0.8168]], "relaxed_in": "r²SCAN+U (U = 1 eV on V)", "before_relaxation": {"source": "a calculated one from the Alexandria database", "space_group": "P1", "cell": {"a": 7.374, "b": 7.945, "c": 10.282, "alpha": 106.73, "beta": 90.32, "gamma": 103.19}, "sites": [["Cu", "1a", 0, 0, 0], ["Cu", "1a", 0.4732, 0.1167, 0.7156], ["V", "1a", 0.1081, 0.4166, 0.2566], ["V", "1a", 0.1325, 0.5029, 0.9397], ["V", "1a", 0.2141, 0.8503, 0.2268], ["V", "1a", 0.3348, 0.3035, 0.4671], ["V", "1a", 0.4128, 0.6614, 0.7543], ["V", "1a", 0.4404, 0.7414, 0.436], ["V", "1a", 0.6064, 0.4092, 0.249], ["V", "1a", 0.6262, 0.5129, 0.9413], ["V", "1a", 0.7191, 0.8536, 0.2329], ["V", "1a", 0.8336, 0.3097, 0.4641], ["V", "1a", 0.9123, 0.6417, 0.7523], ["V", "1a", 0.9434, 0.7493, 0.4453], ["O", "1a", 0.0037, 0.944, 0.558], ["O", "1a", 0.0599, 0.215, 0.139], ["O", "1a", 0.0925, 0.3444, 0.4331], ["O", "1a", 0.0944, 0.2858, 0.8887], ["O", "1a", 0.1433, 0.5662, 0.123], ["O", "1a", 0.1486, 0.5854, 0.7711], ["O", "1a", 0.1704, 0.694, 0.3877], ["O", "1a", 0.1945, 0.8838, 0.0764], ["O", "1a", 0.2746, 0.079, 0.3473], ["O", "1a", 0.3452, 0.269, 0.6179], ["O", "1a", 0.3786, 0.4639, 0.3061], ["O", "1a", 0.3985, 0.5837, 0.9257], ["O", "1a", 0.4037, 0.5944, 0.5722], ["O", "1a", 0.4557, 0.8817, 0.8006], ["O", "1a", 0.4571, 0.8146, 0.2591], ["O", "1a", 0.4789, 0.9435, 0.5533], ["O", "1a", 0.5496, 0.2128, 0.1385], ["O", "1a", 0.5525, 0.2904, 0.8814], ["O", "1a", 0.5897, 0.3425, 0.426], ["O", "1a", 0.6451, 0.5593, 0.1259], ["O", "1a", 0.6501, 0.6005, 0.7772], ["O", "1a", 0.6922, 0.7173, 0.3926], ["O", "1a", 0.7527, 0.8748, 0.0774], ["O", "1a", 0.7746, 0.0799, 0.3468], ["O", "1a", 0.8169, 0.2887, 0.6175], ["O", "1a", 0.8573, 0.4471, 0.3015], ["O", "1a", 0.8887, 0.5502, 0.9138], ["O", "1a", 0.9008, 0.5984, 0.5671], ["O", "1a", 0.9604, 0.8166, 0.2704], ["O", "1a", 0.9724, 0.8644, 0.8173]]}}, "values": {"formation_energy_eV_per_atom": -2.203, "energy_above_hull_meV_per_atom": 17, "band_gap_eV": 0.22, "density_g_per_cm3": 3.8, "volume_Å3_per_atom": 12.08, "magnetic_order": "ferromagnetic", "kind_of_order_is_decided_in_this_method": false, "net_moment_μB_per_formula_unit": 1.0, "dimensions_of_bonding": 3, "is_polar": true, "nearest_neighbours_Å": {"V–O": 1.56, "Cu–O": 1.83}, "neighbours": {"Cu1": "4 O at 1.84 to 2.07 Å [CuO₄, with angles of 98 to 145°]", "Cu2": "4 O (3 at 1.83 to 2.04 and 1 at 2.31 Å) [CuO₄, with angles of 80 to 155°; 1 more O at 2.84 Å]", "V1": "6 O (1 at 1.61 and 5 at 1.84 to 2.24 Å) [VO₆ octahedron, uneven bonds, angles 77 to 102°]", "V2 and V5": "5 O (1 at 1.57 to 1.59 and 4 at 1.78 to 2.00 Å) [distorted VO₅ square pyramid]", "V3": "6 O (2 at 1.63 to 1.69, 2 at 1.90 and 2 at 2.27 to 2.33 Å, the nearest two 107° apart) [VO₆ octahedron, uneven bonds, angles 69 to 109°]", "V4": "6 O (1 at 1.62 and 5 at 1.92 to 2.31 Å) [VO₆ octahedron, uneven bonds, angles 71 to 112°]", "V6, V7 and V12": "6 O (1 at 1.56 to 1.62, 4 at 1.83 to 2.00 and 1 at 2.25 to 2.45 Å) [VO₆ octahedron, uneven bonds, angles 73 to 107°]", "V8 and V11": "5 O at 1.61 to 1.99 Å [distorted VO₅ square pyramid]", "V9": "6 O (4 at 1.64 to 1.88 and 2 at 2.25 to 2.26 Å) [VO₆ octahedron, uneven bonds, angles 72 to 109°]", "V10": "6 O (1 at 1.59, 3 at 1.84 and 2 at 2.15 to 2.30 Å) [VO₆ octahedron, uneven bonds, angles 72 to 109°]", "O1, O4, O17 and O25": "1 V at 1.56 to 1.59 Å", "O2, O8, O10, O16, O18 and O30": "1 V at 1.61 to 1.63 Å and 1 Cu at 1.83 to 2.04 Å (V–O–Cu 124 to 177°)", "O3, O6, O12, O13, O15, O19, O21 and O27": "3 V at 1.78 to 2.07 Å", "O5 and O20": "3 V (2 at 1.79 to 1.89 and 1 at 2.26 to 2.33 Å, the nearest two 135° apart)", "O7, O11 and O22": "4 V (2 at 1.83 to 1.92 and 2 at 2.24 to 2.39 Å, the nearest two 146 to 149° apart)", "O9": "2 V at 1.69 and 1.92 Å (176° apart)", "O14 and O23": "1 V at 1.59 to 1.64 Å and 1 Cu at 2.07 to 2.31 Å (V–O–Cu 126 to 142°)", "O24": "2 V at 1.72 and 1.84 Å (178° apart)", "O26": "4 V (2 at 1.84 to 1.86 and 2 at 2.30 to 2.45 Å, the nearest two 153° apart)", "O28": "3 V (1 at 1.79, 1 at 1.92 and 1 at 2.15 Å)", "O29": "3 V (1 at 1.87, 1 at 1.90 and 1 at 1.97 Å)"}, "shortest_distances_of_other_pairs_Å": {"V–V": 3.04, "Cu–V": 3.09}, "lowest_mixture_of_other_formulas": [{"formula": "CuV2O6", "space_group": "P-1", "share_of_atoms": 0.409, "formation_energy_eV_per_atom": -1.997, "structure_is_from": "the Materials Project"}, {"formula": "V3O7", "space_group": "C2/c", "share_of_atoms": 0.303, "formation_energy_eV_per_atom": -2.347, "structure_is_from": "the Materials Project"}, {"formula": "V6O13", "space_group": "C2/m", "share_of_atoms": 0.288, "formation_energy_eV_per_atom": -2.405, "structure_is_from": "the Materials Project"}], "energy_above_that_mixture_meV_per_atom": 17}, "notes_on_the_results": {"notes": ["DFT reaches this structure both by itself and after a learned potential has taken the relaxation's first steps. No distortion of lower symmetry was looked for, except any that an order of spins or orbitals brings, so the crystal may be unstable against one.", "Through its 4 O, each Cu shares corners with 4 V. Through its 5 to 6 O, each V shares edges with 2 to 5 V, and corners with 0 to 1 Cu and 3 to 4 V (V–O–V 110 to 178°).", "No other structure of this formula was found to lie lower.", "The magnetic order is undecided, since the lowest states are too close to rank with confidence.", "Occupations of the d shells' natural orbitals, out of 1 for each spin, with U = 1 eV on V: V1, 0.38, 0.34, 0.33, 0.32, 0.22 in both spins; V2, 0.40, 0.34, 0.33, 0.32, 0.22 in both spins; V3, majority 0.38, 0.36, 0.34, 0.30 × 2 and minority 0.37, 0.33, 0.30, 0.29, 0.24; V4, majority 0.84, 0.37, 0.32, 0.30, 0.25 and minority 0.32, 0.25, 0.24, 0.23, 0.10. Other sites are left out.", "The electrons with a U may settle in several states, and this is the lowest that a search found in this cell.", "Whether the band gap is direct is left open, since the calculated cell is nearly 2 copies of a smaller one, whose bands it folds together."]}, "run_times": {"relaxation_and_ground_state": ["The learned potential PET-OMat, first guess at the structure, which DFT may not use (44 atoms): 29 s on 4 vCPUs (AMD EPYC).", "r²SCAN+U single point, 54 runs: from 16 s (44 atoms, 12 k-points, spin-polarised, light settings) to 6.6 min (44 atoms, 192 k-points, spin-polarised) on 16 vCPUs (AMD EPYC), summing to 1.7 h.", "r²SCAN+U search for the lowest filling of the orbitals, 4 runs (spin-polarised, light settings): from 30 s to 2.1 min (both of those: 44 atoms, 6 k-points) on 16 vCPUs (AMD EPYC), summing to 6.2 min.", "r²SCAN+U relaxation, 9 runs: from 78 s (44 atoms, 45 k-points, 7 steps) to 19 min (88 atoms, 24 k-points, spin-polarised, 13 steps) on 16 vCPUs (AMD EPYC), summing to 62 min.", "r²SCAN+U single point, 22 runs (spin-polarised): from 2.8 min (44 atoms, 60 k-points, light settings) to 22 min (88 atoms, 32 k-points, light settings) on 16 vCPUs (AMD EPYC), summing to 2.9 h.", "r²SCAN+U single point (88 atoms, 96 k-points, spin-polarised): 52 min on 32 vCPUs (Intel Xeon).", "r²SCAN+U single point with band energies, 2 runs (44 atoms, 72 k-points, spin-polarised): 3.0 min (bands at 67 k-points) and 4.8 min (bands at 155 k-points) on 16 vCPUs (AMD EPYC).", "Together these used 122 vCPU-hours."]}}